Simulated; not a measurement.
{"formula": "Y4CNS2", "space_group": "P-3m1", "property": "Bader charges", "method": {"name": "r²SCAN, with Bader's analysis of the density", "program": "our DFT code", "known_error": "In our tests on over 100 crystals, our DFT code's and VASP's mean charges of an element differed by 0.01 e in the median, and by about 0.3 e at most, in perchlorates, where our DFT code's match a calculation with all the electrons."}, "notes": ["A Bader charge is not an oxidation state: in a salt it's usually smaller, and in an alloy it also counts how the atoms share the space.", "Our own script averages the atoms' charges, and gives any maximum of the density on a bond between two like atoms of a non-metal or metalloid to those atoms.", "Electrons between the atoms, as in an electride, count as an atom's unless the density has a maximum there."], "structure": {"cell": {"a": 3.662, "c": 12.767}, "sites": [["Y", "2d", "1/3", "2/3", 0.1045], ["Y", "2d", "1/3", "2/3", 0.3977], ["C", "1a", 0, 0, 0], ["N", "1b", 0, 0, 0.5], ["S", "2d", "1/3", "2/3", 0.7442]], "relaxed_in": "r²SCAN", "starting_structure": "a calculated one from the Open Quantum Materials Database"}, "values": {"mean_charges_e": {"Y": 1.84, "C": -2.3, "N": -2.06, "S": -1.49}, "mean_basin_volumes_Å3": {"Y": 14.3, "C": 20.4, "N": 17.8, "S": 26.4}}, "ground_state": {"method": "r²SCAN", "program": "our DFT code", "energy_above_hull_meV_per_atom": 60, "magnetic_order": "none"}, "run_times": {"this_property": ["Our DFT code, r²SCAN single point with Bader charges (8 atoms, 784 k-points): 27 s on 4 vCPUs (Intel Xeon)."]}}